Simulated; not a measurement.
{"formula": "Ba2InO", "space_group": "Cmcm", "property": "electron–phonon coupling and superconductivity", "method": {"name": "An attempt at harmonic phonons and their coupling to the electrons by linear response in r²SCAN, without spin–orbit coupling", "program": "dft", "known_error": "In our tests, several metals that have been made had an imaginary phonon in PBEsol, and of the 48 that didn't, three had one in r²SCAN."}, "notes": ["The second relaxation and the linear response have no dispersion forces."], "values": {"electron_phonon_coupling_lambda": null, "superconducting_temperature_K": null}, "structure": {"cell": {"a": 4.02, "b": 21.277, "c": 5.376}, "sites": [["Ba", "4c", 0, 0.1053, 0.25], ["Ba", "4c", 0, 0.2891, 0.25], ["In", "4c", 0, 0.4596, 0.25], ["O", "4c", 0, 0.7093, 0.25]], "relaxed_in": "r²SCAN+rVV10", "starting_structure": "a calculated one from the Alexandria database"}, "ground_state": {"method": "r²SCAN+rVV10", "program": "dft", "energy_above_hull_meV_per_atom": 96, "magnetic_order": "none"}, "notes_on_the_results": {"notes": ["No value is given. In r²SCAN it has an imaginary harmonic phonon, of 4.0i meV at Γ. The crystal may distort, or be held by its atoms' own motion, or the functional may be wrong. A mode this small can also come from too few k-points. In that phonon, O has 55% of the atoms' mean square displacement and Ba 36%. That displacement is 100% along a. Of the mean square motion between O and its nearest neighbours (Ba), 31% is along the bonds and the rest across them. For the linear response, the crystal was first relaxed again in r²SCAN, where its volume is 3.8% larger and its cell's proportions change by 3%."]}, "run_times": {"this_property": ["r²SCAN single point, 2 runs (8 atoms): 7 s (48 k-points) and 13 s (384 k-points) on 4 vCPUs (Intel Xeon).", "r²SCAN relaxation (8 atoms, 189 k-points, 7 steps): 36 s on 4 vCPUs (Intel Xeon).", "r²SCAN DFPT electron–phonon coupling with its ground state, Boltzmann resistivity and Eliashberg equations, stopped early after an imaginary phonon (8 atoms, 243 k-points, 9-point q-mesh): 1.9 min on 60 vCPUs (Intel Xeon).", "Together these used 1.9 vCPU-hours."]}}